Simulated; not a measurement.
{"formula": "Y2Co4AlGe3", "space_group": "P-4m2", "property": "magnetic ground state among collinear orders", "method": {"name": "r²SCAN", "program": "dft", "known_error": "On metals of V to Ni other than oxides and halides in our tests, it told rightly whether a magnet has a net moment or is an antiferromagnet in 82 of 96, made strong magnets' net moments 14% too large on average, and gave moments to 13 of 22 that have no magnetic order. Its competing phases and elements may have used any of our builds. Put on one zero, their energies agreed within 0.13 meV per atom in nine of ten, but about one magnetic run in fifty ended in another state."}, "notes": ["The moments are spins alone, and a site's is that within a sphere whose radius is about 0.4 of its atom's shortest bond.", "A label such as Co1 counts that element's sites, in the structure's order.", "r²SCAN puts the magnetic metals Cr, Fe and Co too low in energy beside many of their compounds, so one that has been made can seem unstable, most of all where that element is among its competing phases.", "Plain r²SCAN's moments in the antiferromagnetic metals that we tested were about right where the measured ones are large, but 1 to 2 μB too high where those are about 2 μB or less. Plain r²SCAN also gives moments, small or large, to many metals that have no magnetic order."], "caution": "Some of these results are doubtful; see the notes after them.", "structure": {"cell": {"a": 3.969, "c": 10.007}, "sites": [["Y", "2g", 0, 0.5, 0.2516], ["Co", "1a", 0, 0, 0], ["Co", "1b", 0.5, 0.5, 0], ["Co", "2g", 0, 0.5, 0.6342], ["Al", "1c", 0.5, 0.5, 0.5], ["Ge", "1d", 0, 0, 0.5], ["Ge", "2g", 0, 0.5, 0.8687]], "relaxed_in": "r²SCAN", "starting_structure": "a guess, made by putting other elements into a known structure and scaling its cell"}, "values": {"magnetic_order": "antiferromagnetic", "kind_of_order_is_decided_in_this_method": false, "net_moment_μB_per_formula_unit": 0.0, "site_moments_μB": {"Co1": [1.3, -1.3], "Co2": [1.29, -1.29], "Co3": [0.6, -0.6]}, "list_of_orders": [{"order": "spins opposed in all of the Co1–Co2 pairs at 2.80 Å, none of the Co1–Co1 pairs at 3.95 Å, all of the Co1–Co3 pairs at 4.13 Å and none of the Co2–Co3 pairs at 4.13 Å (0.5 to 0.7 μB on Co)", "energy_meV_per_magnetic_atom": 0}, {"order": "spins opposed in all of the Co1–Co2 pairs at 2.80 Å, none of the Co1–Co1 pairs at 3.95 Å, half of the Co1–Co3 pairs at 4.13 Å and half of the Co2–Co3 pairs at 4.13 Å (0.4 to 0.8 μB on Co)", "energy_meV_per_magnetic_atom": 0.5}, {"order": "spins opposed in all of the Co1–Co2 pairs at 2.80 Å, none of the Co1–Co1 pairs at 3.95 Å, none of the Co1–Co3 pairs at 4.13 Å and all of the Co2–Co3 pairs at 4.13 Å (0.4 to 0.7 μB on Co)", "energy_meV_per_magnetic_atom": 1.4}, {"order": "the ground state's order (spins opposed in half of the Co1–Co2 pairs at 2.80 Å, all of the Co1–Co1 pairs at 3.95 Å, half of the Co1–Co3 pairs at 4.13 Å and half of the Co2–Co3 pairs at 4.13 Å)", "energy_meV_per_magnetic_atom": 2.4}]}, "ground_state": {"method": "r²SCAN", "program": "dft", "energy_above_hull_meV_per_atom": 106}, "notes_on_the_results": {"notes": ["By their coarse meshes of k-points, the list's energies can be several meV off.", "The magnetic order is undecided, since the lowest states are too close to rank with confidence. One of them has a net moment of 1.3 μB per formula unit, and the values are for another. Spins are opposed in half of the Co1–Co2 pairs at 2.81 Å and in half of the Co3–Co3 pairs at 3.88 Å.", "This is the lowest state found from 15 collinear starts. The list's distances and energies, per Co, are from rougher runs with fewer k-points, on the structure relaxed from parallel spins. With the two compared states relaxed and with the full k-points, this state lies 6.0 meV per Co below parallel spins. The order that is lowest in the list ends 3.6 meV per Co above this one. The list leaves out further states, from +2.0 up.", "In its magnetic order, a distortion strains the crystal by up to 0.5% and shifts atoms by up to 0.01 Å, which is averaged out in the structure that is given."]}}